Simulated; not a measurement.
{"formula": "La2RhZn", "space_group": "P2_1/m", "property": "Bader charges", "method": {"name": "r²SCAN, with Bader's analysis of the density", "program": "our DFT code", "known_error": "In our tests on over 100 crystals, our DFT code's and VASP's mean charges of an element differed by 0.01 e in the median, and by about 0.3 e at most, in perchlorates, where our DFT code's match a calculation with all the electrons."}, "notes": ["A Bader charge is not an oxidation state: in a salt it's usually smaller, and in an alloy it also counts how the atoms share the space.", "Our own script averages the atoms' charges, and gives any maximum of the density on a bond between two like atoms of a non-metal or metalloid to those atoms.", "Electrons between the atoms, as in an electride, count as an atom's unless the density has a maximum there."], "values": {"mean_charges_e": {"La": 1.2, "Rh": -1.57, "Zn": -0.82}, "mean_basin_volumes_Å3": {"La": 25.3, "Rh": 27.8, "Zn": 25.0}}, "structure": {"cell": {"a": 6.305, "b": 4.054, "c": 8.652, "beta": 110.69}, "sites": [["La", "2e", 0.219, 0.25, 0.4108], ["La", "2e", 0.228, 0.25, 0.9522], ["Rh", "2e", 0.6883, 0.25, 0.7904], ["Zn", "2e", 0.6343, 0.25, 0.2857]], "relaxed_in": "r²SCAN", "starting_structure": "a calculated one from the Alexandria database"}, "ground_state": {"method": "r²SCAN", "program": "our DFT code", "energy_above_hull_meV_per_atom": 21, "magnetic_order": "none"}, "run_times": {"this_property": ["Our DFT code, r²SCAN single point with Bader charges (8 atoms, 420 k-points): 17 s on 16 vCPUs (AMD EPYC)."]}}